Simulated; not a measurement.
{"formula": "HfTi2Pt4Sb4", "space_group": "I-42m", "property": "Seebeck coefficient against doping and temperature", "of": {"carriers": "holes"}, "method": {"name": "Boltzmann equation at a constant relaxation time, on HSE06's bands with spin–orbit coupling, as our own script fitted them to its levels and r²SCAN's", "program": "The DFT code and BoltzTraP2 26.3.1", "known_error": "In our tests on 16 doped crystals with gaps under 1 eV in r²SCAN, it missed 66 measured coefficients by 20 μV/K in the median, and nine in ten by under 70."}, "notes": ["BoltzTraP2 interpolated the bands from 244 k-points that symmetry leaves distinct, and misses further points near the edges by about 3 meV.", "In an intermetallic compound of a transition metal, HSE06 can make the gap far too wide.", "Each mass is that of one parabolic band with as many holes and the same conductivity or Seebeck coefficient.", "The values without an axis are for grains of all orientations side by side.", "While one sign of carrier conducts, the coefficient depends on how the relaxation time changes with energy, and not on its length. The second set of values has scattering in proportion to the density of states, which in doped crystals missed measurements by more, nearly always falling short, and sometimes had the wrong sign.", "Doping only moves the Fermi level in the static crystal's bands, which is crude at 10²¹ per cm³. Phonon drag and polarons are left out, and whether the crystal can be so doped or so heated isn't calculated.", "The remaining notes are on the crystal's structure and ground state.", "With spin–orbit coupling a gap in r²SCAN is usually too narrow, so it needn't be nearer the real one than the gap without."], "caution": "Some of these results are doubtful; see the notes after them.", "values": {"net_doping_per_cm3": [1e+18, 1e+19, 1e+20, 1e+21], "seebeck_coefficient_microvolt_per_K": {"300 K": [595, 398, 210, 84], "600 K": [705, 507, 313, 142], "900 K": [751, 563, 366, 180]}, "seebeck_coefficient_with_scattering_by_density_of_states_microvolt_per_K": {"300 K": [530, 332, 144, 28], "600 K": [622, 424, 230, 72], "900 K": [672, 485, 290, 115]}, "seebeck_coefficient_by_axis_microvolt_per_K": {"a": {"300 K": [594, 397, 208, 85], "600 K": [704, 506, 312, 142], "900 K": [754, 563, 366, 180]}, "c": {"300 K": [598, 400, 214, 84], "600 K": [708, 510, 315, 143], "900 K": [746, 564, 367, 179]}}, "conductivity_over_relaxation_time_1e18_per_ohm_m_s": {"300 K": [0.025, 0.25, 2.5, 23], "600 K": [0.023, 0.23, 2.2, 20], "900 K": [0.02, 0.19, 1.9, 17]}, "conductivity_over_relaxation_time_by_axis_1e18_per_ohm_m_s": {"a": {"300 K": [0.026, 0.26, 2.6, 23], "600 K": [0.023, 0.23, 2.3, 21], "900 K": [0.02, 0.2, 2.0, 18]}, "c": {"300 K": [0.023, 0.23, 2.3, 22], "600 K": [0.021, 0.21, 2.1, 19], "900 K": [0.018, 0.18, 1.8, 16]}}, "undoped_seebeck_coefficient_microvolt_per_K": {"900 K": 39}, "undoped_seebeck_coefficient_with_scattering_by_density_of_states_microvolt_per_K": {"900 K": -82}, "undoped_seebeck_coefficient_by_axis_microvolt_per_K": {"a": {"900 K": 193}, "c": {"900 K": -187}}, "undoped_conductivity_over_relaxation_time_1e18_per_ohm_m_s": {"900 K": 0.0028}, "undoped_conductivity_over_relaxation_time_by_axis_1e18_per_ohm_m_s": {"a": {"900 K": 0.0024}, "c": {"900 K": 0.0034}}, "undoped_carriers_of_each_sign_per_cm3": {"900 K": 7.3e+16}, "fermi_level_below_the_valence_band_top_eV": {"300 K": [-0.11, -0.05, 0.02, 0.14], "600 K": [-0.29, -0.17, -0.04, 0.12], "900 K": [-0.49, -0.31, -0.13, 0.08]}, "conductivity_mass_in_electron_masses": {"300 K": [1.1, 1.1, 1.1, 1.2], "600 K": [1.2, 1.2, 1.3, 1.4], "900 K": [1.5, 1.5, 1.5, 1.6]}, "seebeck_mass_in_electron_masses": {"300 K": [2.2, 2.2, 2.3, 3.0], "600 K": [2.6, 2.6, 2.6, 2.8], "900 K": [2.7, 2.7, 2.7, 2.7]}, "highest_power_factor_over_relaxation_time_1e10_W_per_m_K2_s": {"300 K": 16, "600 K": 41, "900 K": 56}, "doping_at_that_power_factor_per_cm3": {"300 K": 9e+20, "600 K": 9e+20, "900 K": 1e+21}, "seebeck_coefficient_at_that_power_factor_microvolt_per_K": {"300 K": 91, "600 K": 147, "900 K": 180}, "with_a_coefficient_of_at_least_100_microvolt_per_K": {"highest_power_factor_over_relaxation_time_1e10_W_per_m_K2_s": {"300 K": 16}, "doping_at_that_power_factor_per_cm3": {"300 K": 7e+20}, "seebeck_coefficient_at_that_power_factor_microvolt_per_K": {"300 K": 100}}, "gap_of_these_bands_eV": 1.36}, "structure": {"cell": {"a": 6.268, "c": 12.271}, "sites": [["Hf", "2a", 0, 0, 0], ["Ti", "4d", 0, 0.5, 0.25], ["Pt", "8i", 0.2362, 0.2362, 0.1336], ["Sb", "4c", 0, 0.5, 0], ["Sb", "4e", 0, 0, 0.2663]], "relaxed_in": "r²SCAN", "starting_structure": "a calculated one from the Open Quantum Materials Database"}, "ground_state": {"method": "r²SCAN", "program": "dft", "energy_above_hull_meV_per_atom": 8, "magnetic_order": "none"}, "notes_on_the_results": {"notes": ["The bands are r²SCAN's, corrected by a fit to HSE06's own levels at 59 k-points. Near the edges the fit misses a point that is left out of it by about 18 meV, on average.", "The bands have a gap of 1.36 eV, against a gap of 0.91 eV in r²SCAN with spin–orbit coupling.", "Within 0.3 eV of their top, the valence bands have maxima at Γ (one valley, shared by 2 bands), at a point near k = (0.46, 0.46, 0) (2 valleys, in one spin–orbit branch, 0.09 eV lower), at the zone-boundary point k = (0.5, 0.5, 0) (2 valleys, in one spin–orbit branch, 0.10 eV lower) and at the zone-boundary point k = (0.5, 0.5, 0) (2 valleys, 0.25 eV lower). Here k is in the reciprocal axes of the conventional cell. Near the conduction band's bottom the fit misses one of HSE06's own levels by 57 meV. Valleys with a barrier of under 15 meV between them count as one. Where the coupling parts the spins, a valley that is named for a point may lie beside it.", "The undoped crystal's own electrons and holes change the coefficient by 10 μV/K or more up to 10¹⁸ per cm³ at 900 K, and the second set's often at heavier doping and lower temperature too. Those values hang on the gap, and on giving electrons and holes the same relaxation time.", "The undoped values hang on the gap, and the coefficient above all on the assumption that electrons and holes have the same relaxation time. At 900 K the two sets disagree even in its sign, so the bands alone don't settle it. At 900 K they hold only for a perfect crystal, since a real one's defects can outnumber so few carriers. At 300 and 600 K the gap is too wide for the sums to give them.", "The highest power factor is sought among the dopings of 10¹⁷ to 10²¹ per cm³ that give the coefficient the carriers' own sign, and leave the Fermi level within 0.5 eV of the gap. At 900 K it is still rising at one of those limits. At 300 K its coefficient is under 100 μV/K in size, so the carriers' own conduction of heat would leave a poor thermoelectric.", "The remaining notes are on the crystal's structure and ground state.", "Without spin–orbit coupling, a narrow gap in r²SCAN of a compound of Sb, Te, Hg or Tl can be too wide as well as too narrow."]}, "run_times": {"this_property": ["r²SCAN+SOC single point with band energies, 7 runs (11 atoms, 36 k-points): from 11 s (bands at 20 k-points) to 89 s (bands at 66 k-points) on 16 vCPUs, summing to 5.6 min.", "r²SCAN+SOC single point with band energies, 2 runs (11 atoms, 36 k-points): 49 s (bands at 4 k-points) and 84 s (bands at 5 k-points) on 4 vCPUs (Intel Xeon).", "Gaussian-process model of a hybrid's correction to the bands, 5 runs: 1 to 4 s each on 4 vCPUs (AMD EPYC), summing to 12 s.", "HSE06+SOC single point with band energies, 5 runs (11 atoms, 16 k-points, light settings): from 1.7 min (bands at 9 k-points) to 6.8 min (bands at 12 k-points) on 16 vCPUs, summing to 19 min.", "BoltzTraP2, band interpolation and Boltzmann transport (11 atoms, 28 bands, 244 irreducible k-points): 19 s on 4 vCPUs (AMD EPYC).", "BoltzTraP2, band interpolation and search for valleys (11 atoms, 28 bands, 244 irreducible k-points): 15 s on 4 vCPUs (AMD EPYC).", "Together these used 6.7 vCPU-hours."]}}